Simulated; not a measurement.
{"molecule": "ZnMe(iPr)", "what": "The cross section and rate for the ionisation of isopropyl(methyl)zinc by electrons, with its polarisability, in the gas", "formula": "C4H10Zn", "ligands": {"Me": "methyl", "iPr": "isopropyl"}, "about": "Each species is calculated as one molecule in vacuum, in its lowest form found. Molecules are chosen to fill series, and some have never been made.", "series": ["The ions of MMe(iPr), in the gas", "The ions of Zn(iPr)X, in the gas", "The ions of ZnMeX, in the gas", "The ions of ZnMe₂₋ₙ(iPr)ₙ, in the gas"], "method": {"structure": "The lowest form found of the neutral, a singlet, from starts that the learned potential OrbMol-v2 proposed. It was relaxed in ωB97X-D3(BJ), in PySCF.", "cross_section": "The binary-encounter-Bethe (BEB) model of Kim and Rudd (Phys. Rev. A 50, 3954), a formula with no fitted constant, on the binding and kinetic energies of Hartree–Fock orbitals from PySCF 2.15.1. Those are in def2-TZVP. The level with the largest share (100%) of the orbital that ωB97X-D3(BJ)'s ion lacks is moved to ωB97M-V's vertical ionisation energy, as is any that lies above that, and the others keep Hartree–Fock's energies, which are often too deep. The rates depend strongly on those levels, so they're rougher than the peak. It's the total over all the ions that a collision gives, but leaves out excitation followed by autoionisation. Orbitals of like energies are listed together. Atoms beyond Ne have that basis uncontracted, and SBKJC core potentials, after Huo and Kim (Chem. Phys. Lett. 319, 576). Ionisation from those cores is left out.", "on_G₀W₀'s_levels": "The same sum, on ωB97X-D3(BJ)'s orbitals in that basis, with their binding energies from PySCF's G₀W₀ (density-fitted, by analytic continuation), and with no level moved. Each estimates a band of the photoelectron spectrum, without spin–orbit coupling, though beyond about 20 eV a real band often breaks up into satellites. Levels that DFT puts deeper than 40 eV only keep DFT's energies, and are marked so. A level's make-up is Löwdin's, in the free atoms' orbitals.", "dipole_and_polarisability": "ωB97M-V without its VV10 term, in PySCF, with all electrons in x2c-TZVPPall and diffuse functions. The polarisability is the electronic part alone, from the dipole in small static fields."}, "checks_against_measurements": ["On 13 measured peak cross sections of main-group molecules (etchants, CO2 and halides of Si, Ga, Ge and Sn), BEB on Hartree–Fock's levels is off by a mean of 1.54 Å² (20.6%), and it misses the limits that were set beforehand (20% in values, 50% in their differences, and 85% of those with the right sign). Its mean signed error is -9.8%, and its largest is 3.71 Å². Its differences between related molecules are 38% off, and 10 of the 11 that are clearly not zero have the right sign. On those 13, BEB on G₀W₀'s levels is off by 22.7%, and misses the limits too. On 7 more (alcohols, oxides of nitrogen and C2H2), which are too few to judge, the two are off by 12.5% and 20.6%, or 16.1% and 19.5% with a rough value for SiMe4.", "The rates, and the cross sections away from the peak, aren't checked.", "On 240 measured photoelectron bands up to 20 eV, of 50 small closed-shell molecules with no metal (matched in order), G₀W₀ is off by a mean of 0.24 eV (1.6%) and at most 1.0 eV, which passes the limit of 3% that was set beforehand. On 58 measured first bands of closed shells, many with heavy atoms, G₀W₀ is off by a mean of 0.15 eV (1.3%) and at most 0.5 eV, which passes the limit of 3% that was set beforehand. Radicals' aren't checked.", "On 16 measured polarisabilities (of hydrides, halides, three metallocenes and OsO4), ωB97M-V is off by a mean of 0.31 Å³ (3.6%), which passes the limit of 6% that was set beforehand, as do its trends. It had no case like this one, so this counts as unchecked."], "vertical_ionisation_energy_eV": {"ωB97M-V": 8.65, "PBE0-D3(BJ)": 8.41, "r²SCAN-D4": 8.31, "B2GP-PLYP-D3(BJ)": 8.58, "CCSD(T)": 8.69}, "Hartree–Fock_orbitals_[binding_eV,kinetic_eV,electrons]": [[9.1, 32.7, 2, "moved to the ionisation energy"], [11.3, 32.1, 2], [12.5, 31.3, 2], [12.6, 34.8, 2], [14.1, 28.1, 6], [14.7, 28.2, 2], [15.7, 26.3, 2], [16.2, 27.6, 2], [20.0, 171.0, 2], [21.1, 296.5, 8], [21.4, 143.6, 2], [24.5, 43.2, 2], [24.9, 35.3, 2], [28.0, 35.2, 2], [105.6, 151.2, 6], [157.9, 79.3, 2], [304.8, 436.0, 8]], "BEB_cross_section_Å²": {"10 eV": 0.252, "12 eV": 0.696, "15 eV": 2.0, "20 eV": 5.16, "30 eV": 9.66, "50 eV": 13.4, "70 eV": 14.2, "100 eV": 13.9, "200 eV": 11.3, "500 eV": 6.88, "1000 eV": 4.28}, "its_peak": {"eV": 75, "Å²": 14.2}, "BEB_rate_coefficient_for_Maxwellian_electrons_m³_per_s": {"kT = 2 eV": {"value": 4.1e-16, "with_the_methods'_highest_and_lowest_ionisation_energies": [4e-16, 4.9e-16]}, "kT = 3 eV": {"value": 3e-15, "with_the_methods'_highest_and_lowest_ionisation_energies": [3e-15, 3.3e-15]}, "kT = 5 eV": {"value": 1.9e-14, "with_the_methods'_highest_and_lowest_ionisation_energies": [1.9e-14, 2e-14]}, "kT = 10 eV": {"value": 9.8e-14, "with_the_methods'_highest_and_lowest_ionisation_energies": [9.8e-14, 1e-13]}}, "on_G₀W₀'s_levels": {"G₀W₀_levels_[binding_eV,kinetic_eV,electrons,make-up]": [[8.8, 33.8, 2, "77% C 2p"], [10.9, 38.3, 2, "56% C 2p, 28% Zn 4s"], [11.9, 35.9, 4, "66% C 2p, 30% H 1s"], [13.4, 38.1, 4, "56% C 2p, 38% H 1s"], [13.5, 30.3, 2, "58% C 2p, 38% H 1s"], [13.8, 30.5, 2, "67% C 2p, 29% H 1s"], [14.7, 40.5, 2, "62% C 2p, 27% H 1s"], [15.0, 46.3, 2, "63% C 2p, 25% H 1s"], [16.4, 256.5, 4, "84% Zn 3d"], [16.5, 297.5, 6, "98% Zn 3d"], [18.8, 47.0, 2, "32% C 2s, 30% H 1s"], [21.6, 37.3, 2, "53% C 2s, 40% H 1s"], [22.1, 35.8, 2, "49% C 2s, 34% H 1s"], [24.3, 35.5, 2, "64% C 2s, 25% H 1s"], [90.0, 150.6, 6, "100% Zn 3p", "DFT's"], [137.3, 78.8, 2, "99% Zn 3s", "DFT's"], [279.0, 435.6, 8, "99% C 1s", "DFT's"]], "BEB_cross_section_Å²": {"10 eV": 0.212, "12 eV": 0.689, "15 eV": 2.3, "20 eV": 5.7, "30 eV": 10.6, "50 eV": 14.6, "70 eV": 15.5, "100 eV": 15.2, "200 eV": 12.4, "500 eV": 7.64, "1000 eV": 4.77}, "its_peak": {"eV": 76, "Å²": 15.5}, "BEB_rate_coefficient_for_Maxwellian_electrons_m³_per_s": {"kT = 2 eV": 4.3e-16, "kT = 3 eV": 3.3e-15, "kT = 5 eV": 2.1e-14, "kT = 10 eV": 1.1e-13}, "agreement": "Its first level, at 8.79 eV, is 2% above ωB97M-V's vertical ionisation energy. Its peak is 9% above that on Hartree–Fock's levels, and its rate at kT = 3 eV is 8% above theirs."}, "in_ωB97M-V": {"dipole_moment_D": 0.17, "mean_polarisability_Å³": 11.7}, "atoms_in_ωB97X-D3(BJ)_Å": "Zn 0.000 0.000 0.000; C 1.465 1.151 0.562; H 1.091 2.093 0.997; H 2.118 1.414 -0.287; H 2.094 0.661 1.324; C -1.094 -2.035 -1.772; C -1.477 -1.163 -0.566; C -2.005 -2.028 0.589; H -0.266 -2.724 -1.531; H -0.776 -1.434 -2.641; H -1.943 -2.663 -2.104; H -2.298 -0.491 -0.885; H -2.351 -1.421 1.443; H -1.230 -2.716 0.970; H -2.857 -2.656 0.268", "run_times": ["ωB97X-D3(BJ) relaxations of a neutral species, with its vibrations, and its single points in four functionals and with spin–orbit coupling, and its ions at that structure, its Hartree–Fock orbitals and its dipole in small fields, in PySCF (15 atoms): 537 s on 4 vCPUs (AMD EPYC).", "ωB97X-D3(BJ) single points of a neutral and its cation, with the neutral's Hartree–Fock orbitals and G0W0 levels, in PySCF (15 atoms): 118 s on 4 vCPUs (AMD EPYC)."]}